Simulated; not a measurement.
{"formula": "Sr3Ca5Mn5Ti3O24", "space_group": "P1", "property": "magnetic ground state among collinear orders", "method": {"name": "r²SCAN+U (U = 1.7 eV on Mn and 1.4 eV on Ti)", "program": "dft", "known_error": "On oxides and halides with a U in our tests, it told rightly whether a magnet has a net moment or is an antiferromagnet in 158 of 184, missed measured ordered moments by 0.3 μB on average, and gave an order to 10 of 11 that really have none. Its competing phases and elements may have used any of our builds. Put on one zero, their energies agreed within 0.13 meV per atom in nine of ten, but about one magnetic run in fifty ended in another state."}, "notes": ["The moments are spins alone, and a site's is that within a sphere whose radius is about 0.4 of its atom's shortest bond.", "A label such as Mn1 counts that element's sites, in the structure's order.", "In our tests on oxides, the gap in r²SCAN with a U missed measured ones by 0.5 eV on average, and was about as often too wide as too narrow."], "caution": "Some of these results are doubtful; see the notes after them.", "values": {"magnetic_order": "antiferromagnetic", "kind_of_order_is_decided_in_this_method": true, "net_moment_μB_per_formula_unit": 0.0, "site_moments_μB": {"Mn1": [2.54, -2.54], "Mn2": [2.54, -2.54], "Mn3": [2.52, -2.52], "Mn4": [2.55, -2.55], "Mn5": [2.54, -2.54]}, "list_of_orders": [{"order": "spins opposed in none of the Mn3–Mn4 pairs at 3.73 Å, none of the Mn1–Mn2 pairs at 3.74 Å, all of the Mn4–Mn5 pairs at 3.77 Å, all of the Mn2–Mn4 pairs at 3.78 Å and all of the Mn4–Mn5 pairs at 3.81 Å", "energy_meV_per_magnetic_atom": -15.3}, {"order": "the ground state's order (spins opposed in all of the Mn3–Mn4 pairs at 3.73 Å, all of the Mn1–Mn2 pairs at 3.74 Å, none of the Mn4–Mn5 pairs at 3.77 Å, all of the Mn2–Mn4 pairs at 3.78 Å and all of the Mn4–Mn5 pairs at 3.81 Å)", "energy_meV_per_magnetic_atom": -15.3}, {"order": "spins opposed in none of the Mn3–Mn4 pairs at 3.73 Å, none of the Mn1–Mn2 pairs at 3.74 Å, none of the Mn4–Mn5 pairs at 3.77 Å, all of the Mn2–Mn4 pairs at 3.78 Å and all of the Mn4–Mn5 pairs at 3.81 Å", "energy_meV_per_magnetic_atom": -15.0}, {"order": "spins opposed in all of the Mn3–Mn4 pairs at 3.73 Å, all of the Mn1–Mn2 pairs at 3.74 Å, all of the Mn4–Mn5 pairs at 3.77 Å, all of the Mn2–Mn4 pairs at 3.78 Å and all of the Mn4–Mn5 pairs at 3.81 Å", "energy_meV_per_magnetic_atom": -14.4}, {"order": "parallel spins", "energy_meV_per_magnetic_atom": 0}]}, "structure": {"cell": {"a": 7.587, "b": 7.586, "c": 7.594, "alpha": 90, "beta": 89.92, "gamma": 89.9}, "sites": [["Sr", "1a", 0, 0, 0], ["Sr", "1a", 0.0009, 0.5061, 0.9962], ["Sr", "1a", 0.4907, 0.0143, 0.0174], ["Ca", "1a", 0.0008, 0.9984, 0.4987], ["Ca", "1a", 0.001, 0.4927, 0.4996], ["Ca", "1a", 0.4908, 0.5228, 0.0246], ["Ca", "1a", 0.491, 0.02, 0.5241], ["Ca", "1a", 0.4928, 0.53, 0.5206], ["Mn", "1a", 0.2466, 0.2598, 0.2628], ["Mn", "1a", 0.2469, 0.2625, 0.7546], ["Mn", "1a", 0.2472, 0.7586, 0.2635], ["Mn", "1a", 0.247, 0.7604, 0.755], ["Mn", "1a", 0.7443, 0.7607, 0.7561], ["Ti", "1a", 0.7444, 0.2599, 0.2625], ["Ti", "1a", 0.7448, 0.2624, 0.7556], ["Ti", "1a", 0.745, 0.7594, 0.2635], ["O", "1a", -0.0023, 0.7891, 0.7315], ["O", "1a", 0.0012, 0.7344, 0.2921], ["O", "1a", 0.0012, 0.243, 0.7857], ["O", "1a", 0.0012, 0.2865, 0.2357], ["O", "1a", 0.2054, 0.2342, 0.5083], ["O", "1a", 0.2181, 0.0085, 0.2434], ["O", "1a", 0.2184, 0.5116, 0.7244], ["O", "1a", 0.2292, 0.7387, 0.0095], ["O", "1a", 0.2773, 0.5087, 0.2887], ["O", "1a", 0.275, 0.0101, 0.7735], ["O", "1a", 0.2819, 0.2875, 0.0072], ["O", "1a", 0.2799, 0.7876, 0.5103], ["O", "1a", 0.4906, 0.2301, 0.2934], ["O", "1a", 0.4909, 0.2828, 0.7159], ["O", "1a", 0.4913, 0.7745, 0.2397], ["O", "1a", 0.4952, 0.7208, 0.7822], ["O", "1a", 0.7158, 0.798, 0.5144], ["O", "1a", 0.7132, 0.2945, 0.008], ["O", "1a", 0.7201, 0.0067, 0.7857], ["O", "1a", 0.7213, 0.5093, 0.2985], ["O", "1a", 0.7619, 0.73, 0.0058], ["O", "1a", 0.7693, 0.0084, 0.2323], ["O", "1a", 0.7715, 0.5151, 0.7172], ["O", "1a", 0.7804, 0.224, 0.5091]], "relaxed_in": "r²SCAN+U (U = 1.7 eV on Mn and 1.4 eV on Ti)", "starting_structure": "a calculated one from the Alexandria database"}, "ground_state": {"method": "r²SCAN+U", "program": "dft", "energy_above_hull_meV_per_atom": 26}, "notes_on_the_results": {"notes": ["By their coarse meshes of k-points, the list's energies can be several meV off.", "Spins are opposed in all of the Mn3–Mn4 pairs at 3.73 Å and in all of the Mn1–Mn2 pairs at 3.73 Å. The pairs that O bridges at over 140° are Mn–O–Mn at 3.73 to 3.86 Å (157 to 168°), all opposed; and Mn–O–Mn at 3.78 Å (158 to 162°), 2/3 opposed.", "This is the lowest state found from 46 collinear starts. The list's distances and energies, per Mn, are from rougher runs with fewer k-points, on the structure relaxed from parallel spins. With the two compared states relaxed and with the full k-points, this state lies 18.2 meV per Mn below parallel spins. In rougher runs, whose k-points may differ, another magnetic order lies only 1.8 meV per Mn above the one that is given, and has a gap in r²SCAN+U that is about 0.5 eV narrower. The list leaves out further states, from −14.9 up."]}}